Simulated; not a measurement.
{"material": "amorphous Si₈₁Sr₁₉ oxynitride with 57% N", "family": "silicate glasses and oxynitrides", "design": {"base": "Si", "second": "Sr", "second_percent": 19, "third": null, "third_percent": 0, "fourth": null, "fourth_percent": 0, "nitrogen": 57}, "nominal_atomic_percent": {"N": 33.33, "O": 25.15, "Si": 33.63, "Sr": 7.89}, "method": "One cell of this glass, which learned potentials quenched from the melt and DFT then relaxed. One cell's values scatter about the glass's. Springs kept the hot anions from pairing. So fast a quench leaves more disorder than a real glass has, and the composition may really crystallise or unmix. VASP then calculated the cells in r²SCAN+rVV10 at one k-point, without spin. A cell counts as relaxed if no force is over 0.15 eV/Å. A learned potential proposes how the ions follow a strain or a field, and directions in which it slides are pinned. That can leave one cell's modulus a fifth too high. The moduli are Voigt's averages, an upper bound. Neighbours are counted within 1.32 times the cation's usual distance to its three nearest anions, and their means are over the cations. The mean bond length averages each kind of bond's median. The formation energy is from the elements' crystals and molecules, whose runs had their own cutoff and k-meshes, with no correction. The electrons' responses are plain r²SCAN's. The spectrum is of independent electrons on a finer mesh, with the empty bands raised by HSE06's shift. Tauc's line is fitted where α is 30,000 to 200,000 per cm, and no gap is given where it ends well below the cells' lowest transitions. The index is at 633 nm, from ε∞ in a finite field, with that spectrum's dispersion.", "check_against_measurements": {"summary": "Against measurements on dense films and bulk glasses of oxides and oxynitrides, this method's mean error, and its root-mean-square error in a change, were: density 1% low and 5% (45 cases); Young's modulus 18% low and 21% (29 cases); index 1% high and 3% (34 cases); dielectric constant κ 3% low and 37% (76 cases); Tauc gap 13% low and 23% (31 cases, and 1 with no value). Over amorphous materials of all sorts, they were 1% high and 2% for 50 bond lengths, and 1% high and 13% for 53 coordination numbers. No formation energy or thermal conductivity was compared.", "properties": {"density": {"bar": "met", "least_change_taken_as_resolved": "12%"}, "Young's modulus": {"bar": "missed, with an error in a change of 21% (23% among films), against a bar of 11% and 64% for predicting no change", "least_change_taken_as_resolved": "26%"}, "refractive index": {"bar": "missed, with an error in a change of 4.1% among films, against a bar of 3.5% and 19% for predicting no change", "least_change_taken_as_resolved": "7%"}, "dielectric constant κ": {"bar": "missed, with an error in a change of 37% (45% among films), against a bar of 15% and 90% for predicting no change", "least_change_taken_as_resolved": "45%"}, "Tauc gap": {"bar": "missed, with an error in a change of 23%, against a bar of 9% and 39% for predicting no change", "least_change_taken_as_resolved": "26%"}, "mean bond length": {"bar": "missed, with an error in a change of 2.7% among films, against a bar of 2% and 22% for predicting no change", "least_change_taken_as_resolved": "4%"}, "mean coordination number": {"bar": "missed, with an error in a change of 13% (15% among films), against a bar of 10% and 69% for predicting no change", "least_change_taken_as_resolved": "17%"}}}, "atoms_in_the_cell": {"N": 34, "O": 25, "Si": 34, "Sr": 8}, "density_g_per_cm3": 3.101, "youngs_modulus_gpa": 105.635, "mean_coordination": 4.452, "mean_bond_length_angstrom": 1.974, "formation_energy_ev_per_atom": -1.915, "bulk_modulus_gpa": 68.664, "shear_modulus_gpa": 42.472, "failures": [], "structure_from_the_learned_potential": {"cubic_cell_side_angstrom": 11.066, "positions_angstrom": {"N": [[7.26, 7.616, 4.859], [8.333, 5.748, 6.746], [3.118, 6.439, 7.746], [9.216, 9.499, 4.351], [8.495, 10.221, 0.467], [4.244, 1.867, 8.989], [4.844, 9.477, 8.446], [2.27, 9.352, 4.013], [10.816, 1.111, 0.549], [5.05, 3.798, 0.04], [2.45, 9.112, 6.892], [2.326, 8.525, 9.617], [6.172, 1.37, 5.025], [1.883, 10.189, 0.722], [2.655, 4.119, 1.582], [0.341, 3.973, 10.986], [1.567, 0.88, 2.784], [0.163, 5.773, 2.0], [8.903, 0.79, 6.065], [2.272, 1.786, 0.065], [9.935, 7.557, 6.168], [2.175, 10.945, 8.985], [7.476, 8.613, 7.552], [2.995, 0.389, 5.15], [0.182, 10.261, 5.566], [5.089, 2.996, 2.891], [4.628, 7.783, 3.626], [5.086, 5.662, 1.742], [4.267, 6.334, 10.223], [0.238, 3.146, 2.432], [4.897, 7.981, 6.193], [7.171, 0.89, 2.337], [3.86, 8.229, 0.909], [9.884, 1.048, 3.449]], "O": [[6.963, 2.168, 7.492], [2.722, 3.988, 9.789], [2.075, 3.621, 6.75], [1.592, 4.6, 4.195], [0.52, 2.386, 5.036], [4.027, 10.704, 2.479], [5.853, 9.958, 0.795], [5.879, 6.733, 8.231], [5.549, 5.468, 4.951], [9.701, 5.573, 4.231], [10.955, 4.785, 6.283], [8.921, 7.371, 2.619], [7.094, 9.311, 2.774], [10.82, 10.006, 9.991], [9.074, 0.855, 9.498], [6.992, 5.809, 10.689], [1.69, 6.391, 10.953], [4.919, 4.395, 8.453], [4.161, 11.02, 10.766], [7.794, 2.874, 3.601], [2.636, 6.741, 2.641], [2.473, 6.995, 5.253], [0.145, 7.747, 3.896], [8.96, 2.782, 1.287], [10.176, 6.358, 10.408]], "Si": [[10.559, 2.789, 0.918], [10.553, 8.708, 5.079], [1.29, 4.509, 2.601], [6.288, 2.011, 3.438], [2.822, 7.781, 3.893], [8.118, 8.45, 3.641], [7.221, 10.422, 1.533], [3.004, 7.393, 10.695], [7.417, 1.482, 6.134], [9.697, 0.04, 10.746], [3.145, 9.541, 8.43], [0.345, 1.842, 3.493], [8.15, 7.484, 6.491], [3.225, 7.582, 6.569], [1.989, 10.119, 5.578], [5.566, 7.044, 4.921], [4.208, 7.065, 2.134], [1.079, 3.847, 5.553], [9.759, 5.831, 5.877], [10.323, 6.628, 3.12], [3.181, 0.943, 9.91], [9.712, 11.063, 4.827], [5.804, 8.326, 7.663], [4.281, 3.395, 9.622], [2.017, 3.459, 0.103], [4.147, 9.965, 0.96], [5.488, 5.518, 0.064], [4.415, 3.949, 1.723], [1.407, 9.845, 10.224], [2.739, 10.956, 3.504], [0.223, 5.753, 0.287], [1.359, 0.668, 1.076], [4.461, 6.016, 8.57], [8.59, 1.825, 2.601]], "Sr": [[10.792, 0.625, 7.846], [7.211, 5.147, 3.315], [1.099, 5.308, 8.428], [8.342, 7.856, 10.243], [4.194, 2.527, 6.321], [6.415, 0.271, 9.402], [7.441, 4.418, 8.55], [5.381, 10.071, 4.683]]}}, "structure_relaxed_by_dft": {"cubic_cell_side_angstrom": 11.068, "positions_angstrom": {"N": [[7.257, 7.604, 4.851], [8.333, 5.757, 6.741], [3.13, 6.46, 7.754], [9.209, 9.493, 4.331], [8.514, 10.19, 0.514], [4.235, 1.88, 8.974], [4.85, 9.513, 8.432], [2.316, 9.363, 4.022], [10.827, 1.099, 0.557], [5.034, 3.798, 0.046], [2.464, 9.126, 6.89], [2.348, 8.533, 9.617], [6.159, 1.352, 5.034], [1.943, 10.206, 0.72], [2.649, 4.131, 1.58], [0.331, 3.973, 10.989], [1.574, 0.885, 2.786], [0.152, 5.775, 1.987], [8.889, 0.758, 6.056], [2.286, 1.803, 0.076], [9.939, 7.556, 6.156], [2.164, 10.951, 8.993], [7.481, 8.632, 7.526], [2.99, 0.41, 5.152], [0.181, 10.253, 5.54], [5.09, 2.995, 2.896], [4.623, 7.759, 3.635], [5.079, 5.658, 1.749], [4.269, 6.331, 10.232], [0.238, 3.151, 2.429], [4.899, 7.975, 6.192], [7.169, 0.874, 2.347], [3.86, 8.236, 0.908], [9.892, 1.051, 3.447]], "O": [[6.978, 2.187, 7.493], [2.714, 3.993, 9.779], [2.108, 3.665, 6.738], [1.577, 4.62, 4.192], [0.534, 2.389, 5.034], [4.04, 10.726, 2.478], [5.845, 9.972, 0.773], [5.886, 6.772, 8.257], [5.555, 5.444, 4.962], [9.719, 5.57, 4.229], [10.95, 4.76, 6.295], [8.914, 7.367, 2.61], [7.055, 9.29, 2.772], [10.836, 9.97, 10.05], [9.066, 0.798, 9.523], [6.994, 5.799, 10.694], [1.681, 6.393, 10.934], [4.933, 4.414, 8.462], [4.171, 11.055, 10.759], [7.784, 2.857, 3.616], [2.624, 6.75, 2.632], [2.461, 7.005, 5.26], [0.152, 7.76, 3.874], [8.957, 2.767, 1.289], [10.168, 6.358, 10.389]], "Si": [[10.561, 2.779, 0.925], [10.551, 8.707, 5.062], [1.287, 4.522, 2.594], [6.277, 1.992, 3.446], [2.818, 7.777, 3.893], [8.102, 8.445, 3.633], [7.207, 10.408, 1.539], [3.008, 7.39, 10.694], [7.414, 1.473, 6.134], [9.707, 0.012, 10.789], [3.149, 9.563, 8.426], [0.35, 1.846, 3.492], [8.149, 7.487, 6.475], [3.228, 7.591, 6.568], [1.994, 10.133, 5.579], [5.563, 7.025, 4.925], [4.211, 7.073, 2.131], [1.087, 3.85, 5.551], [9.765, 5.822, 5.881], [10.323, 6.632, 3.11], [3.173, 0.963, 9.903], [9.705, 11.054, 4.807], [5.808, 8.352, 7.657], [4.279, 3.404, 9.617], [2.014, 3.472, 0.101], [4.113, 9.985, 0.948], [5.486, 5.511, 0.072], [4.406, 3.946, 1.73], [1.428, 9.841, 10.232], [2.752, 10.976, 3.509], [0.213, 5.755, 0.276], [1.379, 0.679, 1.078], [4.471, 6.033, 8.579], [8.587, 1.81, 2.61]], "Sr": [[10.712, 0.478, 7.842], [7.211, 5.119, 3.302], [1.114, 5.338, 8.417], [8.324, 7.851, 10.232], [4.223, 2.564, 6.318], [6.4, 0.289, 9.446], [7.44, 4.435, 8.533], [5.362, 10.055, 4.693]]}}, "run_times": ["melt and quench on the learned potential PET-MAD-S 1.6 (with VASP's single points, to correct its pressure), 6 runs (99 to 104 atoms): 3,051 to 7,022 s each on 4 vCPUs (AMD EPYC, Intel Xeon).", "r²SCAN+rVV10 relaxation in VASP, 6 runs (99 to 104 atoms): 342 to 1,326 s each on 16 vCPUs (AMD EPYC, Intel Xeon).", "r²SCAN response to a field in VASP, 4 runs (101 to 104 atoms): 1,096 to 1,746 s each on 16 vCPUs (AMD EPYC).", "r²SCAN+rVV10 force constants in VASP, 4 runs (101 to 104 atoms): 495 to 1,150 s each on 16 vCPUs (AMD EPYC, Intel Xeon).", "r²SCAN+rVV10 elastic constants in VASP, 6 runs (99 to 104 atoms): 673 to 1,280 s each on 16 vCPUs (AMD EPYC, Intel Xeon).", "HSE06 levels in VASP, 4 runs (101 to 104 atoms): 154 to 221 s each on 16 vCPUs (AMD EPYC).", "r²SCAN optical spectrum in VASP, 4 runs (101 to 104 atoms): 365 to 647 s each on 16 vCPUs (AMD EPYC, Intel Xeon)."]}